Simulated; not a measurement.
{"formula": "K2Zn2(SO4)3", "space_group": "P2_13", "property": "effective masses", "method": {"name": "r²SCAN without spin–orbit coupling or phonons, as the bare bands' conductivity masses, averaged over each edge's carriers at 300 K", "program": "The DFT code and BoltzTraP2 26.3.1", "known_error": "We have no test on bands as narrow as its holes', whose masses depend strongly on the functional, and whose real carriers often hop as small polarons, while in our tests the electrons' masses of 12 semiconductors were 8% off HSE06's."}, "notes": ["The distance to the next band is the least at one k-point, among the states within 0.1 eV of the edge.", "A density-of-states mass gives the effective density of states at 300 K, and can lie under the conductivity mass where a band isn't parabolic.", "Coordinates of k are in the reciprocal axes of the conventional cell.", "The remaining notes are on the crystal's structure and ground state.", "The gap in r²SCAN is typically 20 to 30% too narrow, by our tests."], "caution": "Some of these results are doubtful; see the notes after them.", "values": {"electron_mass_mₑ": 0.51, "electron_density_of_states_mass_mₑ": 0.5, "effective_density_of_conduction_states_at_300_K_per_cm3": 9e+18, "conduction_bottom_at": "Γ", "distance_to_the_next_conduction_band_eV": 1.23, "hole_mass_mₑ": 25, "hole_density_of_states_mass_mₑ": 20, "effective_density_of_valence_states_at_300_K_per_cm3": 2.2e+21, "valence_top_at": "near k = (0.33, 0, 0)", "distance_to_the_next_valence_band_eV": 0.0}, "structure": {"cell": {"a": 9.919}, "sites": [["K", "4a", 0.0502, 0.0502, 0.0502], ["K", "4a", 0.8153, 0.8153, 0.8153], ["Zn", "4a", 0.3354, 0.3354, 0.3354], ["Zn", "4a", 0.592, 0.592, 0.592], ["S", "12b", 0.0194, 0.2188, 0.3769], ["O", "12b", 0.0002, 0.5779, 0.1701], ["O", "12b", 0.0036, 0.5559, 0.7567], ["O", "12b", 0.0367, 0.8109, 0.2255], ["O", "12b", 0.0967, 0.8373, 0.7444]], "relaxed_in": "r²SCAN", "starting_structure": "a calculated one from the Materials Project"}, "ground_state": {"method": "r²SCAN", "program": "dft", "energy_above_hull_meV_per_atom": 1, "magnetic_order": "none"}, "notes_on_the_results": {"notes": ["A check of the slopes at some points suggests that the interpolation makes the holes about 8% too heavy."]}, "run_times": {"this_property": ["r²SCAN single point with band energies, 7 runs (76 atoms, 3×3×3 k-mesh): from 25 s (bands at 8 k-points) to 5.0 min (bands at 160 k-points) on 16 vCPUs, summing to 18 min.", "BoltzTraP2, band interpolation and Boltzmann transport (76 atoms, 25 bands, 80 irreducible k-points): 7 s on 4 vCPUs (AMD EPYC).", "Together these used 4.8 vCPU-hours."]}}